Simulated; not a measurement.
{"formula": "Cu2GaAl3", "space_group": "P-4m2", "property": "surface energy and work function", "of": {"face": "(0 0 1)", "terminations": ["GaAl, with Cu at 1.44 Å beneath it as cut", "Cu, with 2 Al at 1.43 Å beneath it as cut"]}, "method": {"name": "r²SCAN on a slab", "program": "dft", "known_error": "In our r²SCAN tests, work functions were 0.2 eV too low on average and up to 0.7 (37 faces of 16 crystals), and five elements' mean surface energies within 21% of measurement; compounds' are untested."}, "notes": ["The surface stress is rough: in our test on one face of a metal, it went from 0.8 to 1.9 N/m with the mesh and the thickness.", "The cut breaks 12.2 Cu–Al (2.49 Å), 12.2 Cu–Ga (2.49 Å), 6.1 Al–Al (2.87 Å) and 6.1 Ga–Al (2.87 Å) bonds per nm², for the two new faces together.", "The slab's two sides differ, so its energy and stress are their means, and any pair of numbers is in the order of the terminations.", "The slab is bare and stoichiometric. A learned potential (PET-OMat) chose its cut and starting positions, from which r²SCAN relaxed it, with its middle held. A reconstruction may have been missed, and no other thickness was tried."], "values": {"mean_surface_energy_J_per_m2": 1.62, "work_function_eV": [4.37, 3.96], "mean_tensile_surface_stress_averaged_over_directions_N_per_m": 0.6, "outer_atoms_move_out_from_slab_middle_A": [{"Ga": 0.03, "Al": -0.03}, {"Cu": -0.1}]}, "structure": {"cell": {"a": 4.05, "c": 5.732}, "sites": [["Cu", "2g", 0, 0.5, 0.2515], ["Ga", "1a", 0, 0, 0], ["Al", "1b", 0.5, 0.5, 0], ["Al", "1c", 0.5, 0.5, 0.5], ["Al", "1d", 0, 0, 0.5]], "relaxed_in": "r²SCAN", "starting_structure": "a calculated one from the Open Quantum Materials Database", "slab": {"atoms": 18, "thickness_A": 17.2, "surface_cell": {"a": 4.05, "b": 4.05, "gamma": 90.0}}}, "ground_state": {"method": "r²SCAN", "program": "dft", "energy_above_hull_meV_per_atom": 3, "magnetic_order": "none"}, "notes_on_the_results": {"notes": ["Another cut of this face gives 1.6 J/m², as the mean of its two sides."]}, "run_times": {"this_property": ["The learned potential PET-OMat, first guess at the structure, which DFT may not use (6 atoms): 8 s on 4 vCPUs (AMD EPYC).", "The learned potential PET-OMat, screening and relaxations of candidate slabs, 3 runs (at most 112 atoms): from 41 s (1 face) to 3.8 min (12 faces) on 16 vCPUs (AMD EPYC), summing to 5.2 min.", "r²SCAN relaxation in a fixed cell, 5 runs (cell with vacuum, 4 steps): from 11 s (18 atoms, 81 k-points) to 45 s (48 atoms, 36 k-points) on 16 vCPUs (AMD EPYC), summing to 2.3 min.", "r²SCAN single point, 7 runs: from 15 s (12 atoms, 1,200 k-points) to 79 s (48 atoms, 70 k-points, cell with vacuum) on 16 vCPUs (Intel Xeon), summing to 5.8 min.", "r²SCAN single point, 3 runs (6 atoms): from 46 s (2,352 k-points) to 89 s (2,240 k-points) on 4 vCPUs (Intel Xeon), summing to 3.3 min.", "Together these used 3.8 vCPU-hours.", "These runs were for 5 cuts of its faces together."]}}